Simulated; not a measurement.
{"formula": "C12H16ClN5O2S", "space_group": "P-1", "property": "orbital make-up of the electronic states", "method": {"name": "r²SCAN+rVV10, with Löwdin's projections of the states", "program": "our DFT code", "known_error": "In our tests on 61 crystals, our DFT code and VASP agreed within 0.05 eV on a centre and 1 point on a share nine times in ten, but another choice of orbitals often changes a share by 10 to 60% of itself, and typically moves a centre by 0.1 eV, or by 0.3 for an early metal's d and 0.7 for a metal's p."}, "notes": ["Our DFT code projects the states on free atoms' orbitals, made orthogonal by Löwdin's method, and our own script averages over energy, so counts and shares are approximate.", "A shell's centre is the mean energy of the middle 80% of its filled states, over all its element's atoms, and its marks are the means around their 10% and 90% points. Its count includes its share of the bonds, so a formally empty shell has one too.", "Energies are from the valence-band top, and states are counted down to −12 eV. A shell may have gaps between its marks, so its centre is a mean and needn't be a level. Weight in a distant band can pull a mark far out, and the centre too.", "The shares of the highest filled and the lowest empty state are means over any states that are degenerate with them. Those within 0.3 eV can differ, since a flatter band nearby can outweigh that state.", "The rest of the states lies in shells that aren't named, such as most elements' outer s, or in no orbital, as between the atoms.", "The remaining notes are on the crystal's structure and ground state.", "In a crystal of molecules, the gap in r²SCAN+rVV10 was typically 35 to 45% narrower than by G₀W₀ in our tests."], "caution": "Some of these results are doubtful; see the notes after them.", "structure": {"cell": {"a": 7.385, "b": 7.535, "c": 13.652, "alpha": 86.04, "beta": 74.1, "gamma": 83.92}, "sites": [["C", "2i", 0.0175, 0.4705, 0.3243], ["C", "2i", 0.0488, 0.7544, 0.9804], ["C", "2i", 0.1946, 0.5515, 0.3154], ["C", "2i", 0.2503, 0.127, 0.4209], ["C", "2i", 0.2648, 0.1598, 0.5165], ["C", "2i", 0.3905, 0.8318, 0.9916], ["C", "2i", 0.399, 0.1602, 0.3345], ["C", "2i", 0.4287, 0.2245, 0.528], ["C", "2i", 0.423, 0.7427, 0.5588], ["C", "2i", 0.4378, 0.7735, 0.6546], ["C", "2i", 0.4471, 0.2535, 0.6274], ["C", "2i", 0.4612, 0.6616, 0.2442], ["H", "2i", 0.0012, 0.8021, 0.0578], ["H", "2i", 0.0415, 0.3433, 0.0311], ["H", "2i", 0.0458, 0.3323, 0.3006], ["H", "2i", 0.0591, 0.4562, 0.726], ["H", "2i", 0.0508, 0.8638, 0.9234], ["H", "2i", 0.068, 0.5256, 0.5969], ["H", "2i", 0.1248, 0.0751, 0.4115], ["H", "2i", 0.1487, 0.1332, 0.5826], ["H", "2i", 0.2051, 0.1533, 0.7319], ["H", "2i", 0.2741, 0.0787, 0.2409], ["H", "2i", 0.305, 0.5556, 0.151], ["H", "2i", 0.295, 0.6961, 0.5499], ["H", "2i", 0.3108, 0.8759, 0.0671], ["H", "2i", 0.3223, 0.7521, 0.7218], ["H", "2i", 0.3875, 0.9381, 0.9335], ["H", "2i", 0.4638, 0.2166, 0.0114], ["O", "2i", 0.2745, 0.5095, 0.048], ["O", "2i", 0.3928, 0.1302, 0.2399], ["N", "2i", 0.2438, 0.6041, 0.3941], ["N", "2i", 0.3225, 0.5806, 0.2234], ["N", "2i", 0.3267, 0.2192, 0.7185], ["N", "2i", 0.378, 0.2712, 0.8007], ["N", "2i", 0.4126, 0.6725, 0.3478], ["S", "2i", 0.2838, 0.6487, 0.9605], ["Cl", "2i", 0.0365, 0.9725, 0.236]], "relaxed_in": "r²SCAN+rVV10", "starting_structure": "a measured one, of the deuterated compound, from the Crystallography Open Database"}, "values": {"filled_shells": {"C 2p": {"electrons_per_atom": 2.7, "centre_eV": -5.33, "lower_mark_eV": -9.5, "upper_mark_eV": -1.6}, "H 1s": {"electrons_per_atom": 0.6, "centre_eV": -5.94, "lower_mark_eV": -9.9, "upper_mark_eV": -3.5}, "O 2p": {"electrons_per_atom": 4.7, "centre_eV": -3.97, "lower_mark_eV": -8.6, "upper_mark_eV": -0.8}, "N 2p": {"electrons_per_atom": 3.3, "centre_eV": -5.65, "lower_mark_eV": -10.4, "upper_mark_eV": -1.5}, "S 3p": {"electrons_per_atom": 2.7, "centre_eV": -4.54, "lower_mark_eV": -6.6, "upper_mark_eV": -0.5}, "Cl 3p": {"electrons_per_atom": 5.7, "centre_eV": -1.33, "lower_mark_eV": -2.1, "upper_mark_eV": -1.1}}, "shares_within_0.3_eV_of_the_valence_band_top_percent": {"C 2p": 51, "N 2p": 31, "O 2p": 15, "Cl 3p": 1, "the rest": 1}, "shares_within_0.3_eV_of_the_conduction_band_bottom_percent": {"C 2p": 61, "N 2p": 30, "O 2p": 4, "H 1s": 1, "the rest": 3}, "shares_of_the_highest_filled_state_percent": {"C 2p": 46, "N 2p": 39, "O 2p": 13, "the rest": 1}, "shares_of_the_lowest_empty_state_percent": {"C 2p": 59, "N 2p": 32, "O 2p": 4, "H 1s": 1, "the rest": 4}}, "ground_state": {"method": "r²SCAN+rVV10", "program": "our DFT code", "energy_above_hull_meV_per_atom": 244, "magnetic_order": "none"}, "notes_on_the_results": {"notes": ["What a shell has below the lowest energy that is counted, as in the 2s bands of N, O and F, is left out, so its count can be short. That limit may run through a band here, so the marks and centres of N 2p may depend on it."]}, "run_times": {"this_property": ["Our DFT code, r²SCAN+rVV10 single point with density of states (74 atoms, 48 k-points, 320-point k-mesh for the density of states): 6.3 min on 16 vCPUs (Intel Xeon)."]}}